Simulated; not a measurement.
{"formula": "Ca2CuGe3", "space_group": "Fmmm", "property": "relaxed structure and formation energy", "method": {"name": "r²SCAN", "program": "dft", "known_error": "On alloys and other crystals with few anions or none in our tests, it missed measured formation enthalpies by 0.05 eV per atom and volumes by 1.5% on average. Its competing phases and elements may have used any of our builds. Put on one zero, their energies agreed within 0.13 meV per atom in nine of ten, but about one magnetic run in fifty ended in another state."}, "notes": ["A learned potential took the relaxation's first steps, and DFT finished it. No distortion of lower symmetry was looked for, except any that an order of spins or orbitals brings, so the crystal may be unstable against one.", "The hull is built from a list of measured and predicted phases of these elements, in the same method. Most of those were relaxed by a learned potential and then loosely by DFT, which in a few left the potential's cell as it was.", "In our tests the cohesive energies of 22 transition metals missed by 0.4 eV per atom on average, and a compound carries its elements' errors in proportion.", "The states at the Fermi level are averaged over about 0.1 eV.", "A label such as Ca1 counts that element's sites, in the structure's order.", "The formation energy is relative to fcc Ca, fcc Cu and diamond Ge.", "Our list of phases has no other structure of this formula, so none was compared."], "values": {"formation_energy_eV_per_atom": -0.593, "energy_above_hull_meV_per_atom": 0, "cohesive_energy_eV_per_atom": 3.88, "band_gap_eV": 0.0, "states_at_fermi_level_per_eV_per_atom": 0.15, "unenhanced_sommerfeld_coefficient_mJ_per_K2_per_mol_of_atoms": 0.35, "density_g_per_cm3": 4.67, "volume_Å3_per_atom": 21.45, "magnetic_order": "none", "dimensions_of_bonding": 3, "is_polar": false, "nearest_neighbours_Å": {"Cu–Ge": 2.32, "Ca–Ge": 3.21}, "neighbours": {"Ca1": "8 Ge at 3.21 Å and 4 Cu at 3.23 Å", "Ca2": "10 Ge (4 at 3.23 and 6 at 3.24 Å) and 2 Cu at 3.26 Å", "Cu": "3 Ge (2 at 2.32 and 1 at 2.33 Å) and 6 Ca (4 at 3.23 and 2 at 3.26 Å)", "Ge1": "1 Cu at 2.33 Å, 2 Ge at 2.45 Å and 6 Ca (4 at 3.21 and 2 at 3.24 Å)", "Ge2": "1 Cu at 2.32 Å, 2 Ge at 2.43 and 2.45 Å and 6 Ca (2 at 3.21, 2 at 3.23 and 2 at 3.24 Å)"}, "lowest_mixture_of_other_formulas": [{"formula": "CaCu2Ge2", "space_group": "I4/mmm", "share_of_atoms": 0.417, "formation_energy_eV_per_atom": -0.414, "structure_is_from": "the Materials Project"}, {"formula": "CaGe", "space_group": "Cmcm", "share_of_atoms": 0.333, "formation_energy_eV_per_atom": -0.757, "structure_is_from": "the Materials Project"}, {"formula": "CaGe2", "space_group": "R-3m", "share_of_atoms": 0.25, "formation_energy_eV_per_atom": -0.56, "structure_is_from": "the Materials Project"}], "energy_above_that_mixture_meV_per_atom": -28}, "structure": {"cell": {"a": 8.259, "b": 8.705, "c": 14.318}, "sites": [["Ca", "8f", 0.25, 0.25, 0.25], ["Ca", "8h", 0, 0.2443, 0], ["Cu", "8i", 0, 0, 0.3332], ["Ge", "8i", 0, 0, 0.1706], ["Ge", "16n", 0.2428, 0, 0.415]], "relaxed_in": "r²SCAN", "before_relaxation": {"source": "a calculated one from the Open Quantum Materials Database", "space_group": "Fmmm", "cell": {"a": 8.337, "b": 8.689, "c": 14.44}, "sites": [["Ca", "8f", 0.25, 0.25, 0.25], ["Ca", "8h", 0, 0.2438, 0], ["Cu", "8i", 0, 0, 0.3329], ["Ge", "8i", 0, 0, 0.1702], ["Ge", "16n", 0.2426, 0, 0.415]]}}, "notes_on_the_results": {"notes": ["The relaxed crystal is itself among the listed phases, one from Alexandria.", "No moments survive from a start with parallel spins.", "Its electrons could fill whole bands, but these overlap the next by at least 1.17 eV."]}, "run_times": {"relaxation_and_ground_state": ["The learned potential PET-MAD, first guess at the structure, which DFT may not use (12 atoms): 16 s on 4 vCPUs (AMD EPYC).", "r²SCAN single point, 3 runs (12 atoms): from 16 s (36 k-points, spin-polarised) to 29 s (147 k-points, spin-polarised, light settings) on 4 vCPUs (AMD EPYC), summing to 61 s.", "r²SCAN single point (12 atoms, 360 k-points): 11 s on 16 vCPUs (AMD EPYC).", "r²SCAN relaxation (12 atoms, 147 k-points, 5 steps): 12 s on 16 vCPUs (AMD EPYC).", "r²SCAN single point with band energies (12 atoms, 192 k-points, bands at 160 k-points): 20 s on 16 vCPUs (AMD EPYC).", "Together these used 17 vCPU-minutes."]}}